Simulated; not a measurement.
{"formula": "KBeCmF6", "space_group": "P2_1/m", "property": "electric field gradients and quadrupole couplings", "method": {"name": "r²SCAN", "program": "dft", "known_error": "In our tests on 74 crystals, none a known magnet or with a U, 83 quadrupole couplings lay typically 10% from the measured ones, but small ones can be far off, and in four salts with nearly degenerate d orbitals Fe's Mössbauer splittings were mostly 1.6 to 3 times too large."}, "notes": ["The gradients are for atoms at rest. Vzz is the tensor's principal value of largest size. A coupling is the size of eQVzz/h, for the isotope's tabulated quadrupole moment Q (Stone, IAEA, INDC(NDS)-0833, 2021). A site's number counts its element's sites in the structure's order.", "Spin–orbit coupling is left out, which can move the gradients at and beside Cm. In our tests it moved some heavy elements' by next to nothing, and Bi's in Bi₂Se₃ by over half.", "The gradients are those of the magnetic state, whose order, uneven filling of the orbitals or slight distortion can give a site a gradient or an asymmetry that the structure's symmetry forbids. Where it makes a site's atoms differ, the largest is given. An NQR line leaves out the hyperfine field of that order, which would split it.", "The remaining notes are on the crystal's structure and ground state.", "Nearly all the compounds of Cm from which the hull is built are copies of like elements' compounds, so a missing competing phase is likelier than usual.", "The gap of a halide in r²SCAN is typically 25 to 35% too narrow, by our tests.", "With spin–orbit coupling a gap in r²SCAN is usually too narrow, so it needn't be nearer the real one than the gap without.", "r²SCAN can choose the wrong magnetic order, or give one to a crystal that really has none."], "caution": "Some of these results are doubtful; see the notes after them.", "structure": {"cell": {"a": 6.306, "b": 6.06, "c": 7.122, "beta": 112.41}, "sites": [["K", "2e", 0.0697, 0.25, 0.2093], ["Be", "2e", 0.7609, 0.25, 0.5275], ["Cm", "2e", 0.3838, 0.25, 0.818], ["F", "2e", 0.535, 0.25, 0.5616], ["F", "2e", 0.9707, 0.25, 0.733], ["F", "4f", 0.2253, 0.5458, 0.5983], ["F", "4f", 0.3093, 0.5026, 0.0383]], "relaxed_in": "r²SCAN", "starting_structure": "a guess, made by putting other elements into another crystal's structure, with its cell estimated from like compounds, by learned potentials and a fit to DFT's volumes"}, "values": {"sites": {"K": {"Vzz_1e21_V_per_m2": 0.78, "asymmetry": 0.81, "Vzz_axis": "at 72° to its shortest bond (to F)", "isotope": "39K", "quadrupole_coupling_size_MHz": 1.13, "highest_NQR_line_MHz": 0.624}, "Be": {"Vzz_1e21_V_per_m2": -0.067, "asymmetry": 0.95, "isotope": "9Be", "quadrupole_coupling_size_MHz": 0.086, "highest_NQR_line_MHz": 0.049}, "Cm": {"Vzz_1e21_V_per_m2": null}, "F1": {"Vzz_1e21_V_per_m2": 7.03, "asymmetry": 0.44}, "F2": {"Vzz_1e21_V_per_m2": 6.39, "asymmetry": 0.2}, "F3": {"Vzz_1e21_V_per_m2": 7.21, "asymmetry": 0.23}, "F4": {"Vzz_1e21_V_per_m2": 2.14, "asymmetry": 0.29}}}, "ground_state": {"method": "r²SCAN", "program": "dft", "energy_above_hull_meV_per_atom": 1, "magnetic_order": "antiferromagnetic"}, "notes_on_the_results": {"notes": ["In 10²¹ V/m², Vzz comes out as +21.4 (asymmetry 0.67) at Cm. That isn't given as a value, since the f shell may be partly filled, and this calculation can't be relied on for which of its orbitals are filled.", "Where the asymmetry is near 1, Vzz's sign and axis say little."]}, "run_times": {"this_property": ["r²SCAN single point with electric field gradients (18 atoms, 150 k-points, spin-polarised): 35 s on 16 vCPUs (Intel Xeon)."]}}